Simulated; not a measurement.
{"formula": "K3B6O10Cl", "space_group": "R3m", "property": "the gap in a hybrid made for molecules, with unscreened exchange at long range", "method": {"name": "a long-range corrected hybrid, starting from the crystal as relaxed in r²SCAN", "program": "dft", "settings": {"hybrid": "CAM-B3LYP"}, "run_in": "CAM-B3LYP", "as_run": ["The DFT code calculated the crystal as relaxed in r²SCAN, with no atom moved, in CAM-B3LYP, which has 19% exact exchange at short range and 65% at long range, with parameters fitted to molecules."], "in_general": "CAM-B3LYP (Yanai et al., 2004) and LC-ωPBE (Vydrov and Scuseria, 2006) lack a crystal's screening. Spin–orbit coupling and zero-point motion are left out. Allowing for those, in our tests CAM-B3LYP's gaps were 1 to 3 eV too wide in semiconductors and main-group oxides, and LC-ωPBE's 4 to 5, reaching 5 and 7 with partly filled d shells. CAM-B3LYP was within about 1 eV in alkali halides and alkaline-earth fluorides. The DFT code gives the levels and the moments. Our own scripts find the band edges, taking levels between the k-mesh's points from a like hybrid of shorter range."}, "notes": ["The DFT code calculated the crystal as relaxed in r²SCAN, with no atom moved, in CAM-B3LYP, which has 19% exact exchange at short range and 65% at long range, with parameters fitted to molecules."], "structure": {"cell": {"a": 10.073, "c": 8.86}, "sites": [["K", "9b", 0.1538, 0.8462, 0], ["B", "9b", 0.1506, 0.8494, 0.5538], ["B", "9b", 0.246, 0.754, 0.3354], ["O", "3a", 0, 0, 0.6601], ["O", "9b", 0.2228, 0.7772, 0.4925], ["O", "18c", 0.0994, 0.4319, 0.257], ["Cl", "3a", 0, 0, 0.2098]], "relaxed_in": "r²SCAN", "starting_structure": "a measured one from the Crystallography Open Database"}, "values": {"band_gap_by_CAM-B3LYP_in_eV": 9.94}, "notes_on_the_results": {"notes": ["Band gap (CAM-B3LYP): 9.94 eV, direct, at Γ. r²SCAN's own gap is 6.11 eV, and direct."]}, "run_times": {"this_calculation": ["CAM-B3LYP single point (20 atoms, 3×3×3 k-mesh): 68 s on 16 vCPUs (AMD EPYC).", "The DFT code, double-range-separated hybrid single point with band energies (20 atoms, 3×3×3 k-mesh, bands at 3 k-points): 36 s on 16 vCPUs (AMD EPYC).", "Together these used 28 vCPU-minutes."]}}